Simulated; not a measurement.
{"formula": "BaSrPbO4", "space_group": "Cmcm", "property": "electric field gradients and quadrupole couplings", "method": {"name": "r²SCAN", "program": "dft", "known_error": "In our tests on 74 crystals, 83 quadrupole couplings of various elements lay typically 10% from the measured ones, and within 25% four times in five, though small ones can be far off."}, "notes": ["The gradients are for atoms at rest. Vzz is the tensor's principal value of largest size. A coupling is the size of eQVzz/h, for the isotope's tabulated quadrupole moment Q (Stone, IAEA, INDC(NDS)-0833, 2021). A site's number counts its element's sites in the structure's order.", "Spin–orbit coupling is left out, which can move the gradients at and beside Pb. In our tests it moved some heavy elements' by next to nothing, and Bi's in Bi₂Se₃ by over half.", "We haven't compared a gradient at Pb with measurement, so the known error doesn't cover it.", "The remaining notes are on the crystal's structure and ground state.", "The gap in r²SCAN is typically 20 to 30% too narrow, by our tests."], "structure": {"cell": {"a": 6.059, "b": 12.954, "c": 6.065}, "sites": [["Ba", "4c", 0, 0.1032, 0.25], ["Sr", "4c", 0, 0.3922, 0.25], ["Pb", "4c", 0, 0.747, 0.25], ["O", "4c", 0, 0.5798, 0.25], ["O", "4c", 0, 0.9118, 0.25], ["O", "8d", 0.25, 0.25, 0]], "relaxed_in": "r²SCAN", "starting_structure": "a calculated one from the Alexandria database"}, "values": {"sites": {"Ba": {"Vzz_1e21_V_per_m2": -9.29, "asymmetry": 0.02, "isotope": "137Ba", "quadrupole_coupling_size_MHz": 53.0, "highest_NQR_line_MHz": 26.5}, "Sr": {"Vzz_1e21_V_per_m2": -6.3, "asymmetry": 0.05, "isotope": "87Sr", "quadrupole_coupling_size_MHz": 46.4, "highest_NQR_line_MHz": 7.74}, "Pb": {"Vzz_1e21_V_per_m2": -14.1, "asymmetry": 0.02}, "O1": {"Vzz_1e21_V_per_m2": 7.57, "asymmetry": 0.22, "Vzz_axis": "along b (towards a neighbouring Pb)", "isotope": "17O", "quadrupole_coupling_size_MHz": 4.69, "highest_NQR_line_MHz": 1.39}, "O2": {"Vzz_1e21_V_per_m2": 6.85, "asymmetry": 0.25, "Vzz_axis": "along b (towards a neighbouring Pb)", "isotope": "17O", "quadrupole_coupling_size_MHz": 4.24, "highest_NQR_line_MHz": 1.26}, "O3": {"Vzz_1e21_V_per_m2": 10.2, "asymmetry": 0.2, "Vzz_axis": "towards a neighbouring Pb", "isotope": "17O", "quadrupole_coupling_size_MHz": 6.34, "highest_NQR_line_MHz": 1.89}}}, "ground_state": {"method": "r²SCAN", "program": "dft", "energy_above_hull_meV_per_atom": 54, "magnetic_order": "none"}, "notes_on_the_results": {"notes": ["By Löwdin's projections, O1's p orbital along the axis of Vzz holds 1.52 electrons, and the two across it 1.73 each on average; O2's p orbital along the axis of Vzz holds 1.51 electrons, and the two across it 1.73 each on average; O3's p orbital along the axis of Vzz holds 1.49 electrons, and the two across it 1.77 each on average. These counts move charge from anions to cations, so they compare only between sites with like neighbours, and to about 0.03 electron. In our tests such counts followed large changes of a gradient, but not always those of about 10%."]}, "run_times": {"this_property": ["r²SCAN single point with electric field gradients (14 atoms, 144 k-points): 21 s on 4 vCPUs (Intel Xeon).", "r²SCAN single point (14 atoms, 144 k-points): 23 s on 4 vCPUs (Intel Xeon).", "Together these used 2.9 vCPU-minutes."]}}